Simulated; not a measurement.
{"formula": "AlSb", "space_group": "F-43m", "property": "a dopant's or impurity's charge states, levels and formation energy", "of": {"defect": "Y on Al's site"}, "series": ["Guests on Al's site in AlSb (F-43m)", "Y on Al's site in different crystals"], "results": {"r²SCAN+rVV10": {"method": {"name": "r²SCAN+rVV10 supercell at one k-point, searched from several starting structures in PBEsol, corrected for its size, and set against HSE06's band edges", "program": "VASP 6.6.1 for the supercells and the alignment of the band edges, and our DFT code for the host's permittivities, gap in HSE06 and competing phases, with our own scripts for the search, the relaxations and the size correction", "known_error": "As it's run here, against 16 measured levels of s and p elements on a site (12 in Si or Ge), this method was 0.09 eV off on average, or 7% of the gap (34% at worst), where guessing mid-gap is 31% off. That passed our mark. It gave no value for 2 more. The tests of the method as it's run here weren't blind: the calculation, and our rules for which values count, were refined after results on those cases had been seen, though nothing was fitted to them. Formation energies were checked only for 8 interstitial 3d metals in Si, and were 0.43 eV (16%) from measured ones on average, and mostly too low.", "formation_energies": "They are VASP's, and aren't shifted to our DFT code's, since no repeat in that code gave one. Only one of the host's elements is set by our DFT code's formation energy of the host. VASP's PAW files here are lighter, and on 247 binary compounds such files' formation energies differed from our DFT code's by 2% on average, but by up to 0.6 eV an ion in oxides."}, "values": {"stable_charges": null, "transition_levels": null, "formation_energy_with_fermi_level_at_valence_band_top_eV": null, "formation_energy_with_fermi_level_in_mid_gap_eV": null}}, "HSE06": {"method": {"name": "HSE06 supercell at one k-point, with the atoms relaxed from where r²SCAN+rVV10 left them after a search in PBEsol, and corrected for its size", "program": "Our DFT code, after the semilocal runs in VASP 6.6.1, with our own scripts for the search, the relaxations and the size correction", "known_error": "As it's run here, against 18 measured levels of s and p elements on a site (13 in Si or Ge), this method was 0.08 eV off on average, or 9% of the gap (36% at worst), and mostly too high, where guessing mid-gap is 32% off. That passed our mark. The tests of the method as it's run here weren't blind: the calculation, and our rules for which values count, were refined after results on those cases had been seen, though nothing was fitted to them."}, "values": {"stable_charges": null, "transition_levels": null}}, "DD-RSH-CAM": {"method": {"name": "DD-RSH-CAM supercell at one k-point, with the atoms relaxed from where r²SCAN+rVV10 left them after a search in PBEsol, and corrected for its size", "program": "Our DFT code, after the semilocal runs in VASP 6.6.1, with our own scripts for the search, the relaxations and the size correction", "known_error": "As it's run here, against 16 measured levels of s and p elements on a site (13 in Si or Ge), this method was 0.10 eV off on average, or 10% of the gap (42% at worst), and mostly too high, where guessing mid-gap is 31% off. That passed our mark. It gave no value for 2 more. The tests of the method as it's run here weren't blind: the calculation, and our rules for which values count, were refined after results on those cases had been seen, though nothing was fitted to them."}, "values": {"stable_charges": null, "transition_levels": null}}}, "explaining_quantities": {"about": "These are for the first supercell, and the charges that came out stable, except those whose energy is only an estimate. Each functional relaxes from the last one's structure, and stops once it's predicted to gain under 8 meV more (16 in r²SCAN, after its first step), so distances may be a few hundredths of an Å off its own minimum, or still the last one's. One k-point can split bonds that should be equal, by as much as 6% for a soft centre in a narrow gap, and so a splitting of that size doesn't show a real distortion. A guest's move off its site may be false too. Orbitals are Kohn–Sham ones at the supercell's one k-point, which misses the band edges, and count from that functional's own valence-band top with no correction for the cell's charge, so they aren't transition levels. The nearest atoms needn't all be bonded.", "host_band_edges_on_r²SCAN+rVV10's_structure_with_the_mean_potentials_aligned": {"r²SCAN+rVV10": {"valence_band_top_eV": 0.0, "conduction_band_bottom_eV": 1.42}, "HSE06": {"valence_band_top_eV": -0.26, "conduction_band_bottom_eV": 1.49}}, "r²SCAN+rVV10": {"moments_and_shares": "within VASP's atomic spheres", "nearest_atoms_of_the_replaced_atom_Å": {"Sb": [2.67, 2.67, 2.67, 2.67]}, "by_charge": {"0": {"is_settled": false, "nearest_atoms_Å": {"Sb": [2.93, 2.93, 2.94, 3.4, 3.45, 3.45], "Al": [3.15, 3.16, 3.2]}, "guest_off_its_site_Å": 2.0, "largest_move_of_a_host_atom_Å": 0.58, "the_cell's_moment_μB": 0, "highest_filled_orbital": {"eV": 0.01, "percent_on_the_guest": 8}, "lowest_empty_orbital": {"eV": 1.5, "percent_on_the_guest": 53}}, "-1": {"is_settled": false, "nearest_atoms_Å": {"Al": [2.91, 3.06, 3.07], "Sb": [2.95, 2.95, 2.96, 3.26, 3.29, 3.3]}, "guest_off_its_site_Å": 2.28, "largest_move_of_a_host_atom_Å": 0.54, "the_cell's_moment_μB": 1, "moment_on_the_guest_μB": 0.31, "highest_filled_orbital": {"eV": 1.12, "percent_on_the_guest": 54}, "lowest_empty_orbital": {"eV": 1.55, "percent_on_the_guest": 48}}}}, "HSE06": {"moments_and_shares": "Hirshfeld's and Voronoi's, in our DFT code", "nearest_atoms_of_the_replaced_atom_Å": {"Sb": [2.67, 2.67, 2.67, 2.67]}, "by_charge": {"+1": {"is_settled": false, "nearest_atoms_Å": {"Sb": [2.93, 2.93, 2.97, 3.02]}, "guest_off_its_site_Å": 0.79, "largest_move_of_a_host_atom_Å": 0.62, "the_cell's_moment_μB": 1, "highest_filled_orbital": {"eV": -0.05, "percent_on_the_guest": 7}, "lowest_empty_orbital": {"eV": 0.48, "percent_on_the_guest": 12}}, "0": {"is_settled": false, "nearest_atoms_Å": {"Sb": [2.9, 2.9, 2.92, 3.43, 3.48, 3.48], "Al": [3.18, 3.17, 3.21]}, "guest_off_its_site_Å": 1.95, "largest_move_of_a_host_atom_Å": 0.59, "the_cell's_moment_μB": 0, "highest_filled_orbital": {"eV": -0.05, "percent_on_the_guest": 4}, "lowest_empty_orbital": {"eV": 1.89, "percent_on_the_guest": 21}}, "-1": {"is_settled": false, "no_atom_moved_in_this_functional": true, "nearest_atoms_Å": {"Al": [2.91, 3.06, 3.07], "Sb": [2.95, 2.95, 2.96, 3.26, 3.29, 3.3]}, "guest_off_its_site_Å": 2.28, "largest_move_of_a_host_atom_Å": 0.54, "the_cell's_moment_μB": 1, "moment_on_the_guest_μB": 0.33, "highest_filled_orbital": {"eV": 1.25, "percent_on_the_guest": 27}, "lowest_empty_orbital": {"eV": 1.93, "percent_on_the_guest": 20}}}}, "DD-RSH-CAM": {"moments_and_shares": "Hirshfeld's and Voronoi's, in our DFT code", "nearest_atoms_of_the_replaced_atom_Å": {"Sb": [2.67, 2.67, 2.67, 2.67]}, "by_charge": {"+2": {"is_settled": false, "nearest_atoms_Å": {"Sb": [3.0, 3.01, 3.1, 3.1, 3.74, 3.74], "Al": [3.75, 3.75]}, "guest_off_its_site_Å": 1.21, "largest_move_of_a_host_atom_Å": 0.81, "the_cell's_moment_μB": 0, "highest_filled_orbital": {"eV": -0.26, "percent_on_the_guest": 1}, "lowest_empty_orbital": {"eV": 0.89, "percent_on_the_guest": 9}}, "+1": {"is_settled": false, "nearest_atoms_Å": {"Sb": [2.93, 2.93, 2.97, 3.02]}, "guest_off_its_site_Å": 0.81, "largest_move_of_a_host_atom_Å": 0.62, "the_cell's_moment_μB": 1, "highest_filled_orbital": {"eV": -0.04, "percent_on_the_guest": 7}, "lowest_empty_orbital": {"eV": 0.61, "percent_on_the_guest": 12}}, "0": {"is_settled": false, "nearest_atoms_Å": {"Sb": [2.91, 2.91, 2.92, 3.42, 3.47, 3.47], "Al": [3.17, 3.17, 3.21]}, "guest_off_its_site_Å": 1.96, "largest_move_of_a_host_atom_Å": 0.62, "the_cell's_moment_μB": 0, "highest_filled_orbital": {"eV": -0.04, "percent_on_the_guest": 4}, "lowest_empty_orbital": {"eV": 1.92, "percent_on_the_guest": 20}}, "-1": {"is_settled": false, "no_atom_moved_in_this_functional": true, "nearest_atoms_Å": {"Al": [2.91, 3.06, 3.07], "Sb": [2.95, 2.95, 2.96, 3.26, 3.29, 3.3]}, "guest_off_its_site_Å": 2.28, "largest_move_of_a_host_atom_Å": 0.54, "the_cell's_moment_μB": 1, "moment_on_the_guest_μB": 0.31, "highest_filled_orbital": {"eV": 1.21, "percent_on_the_guest": 26}, "lowest_empty_orbital": {"eV": 1.96, "percent_on_the_guest": 19}}}}}, "structure": {"host": {"relaxed_in": "r²SCAN+rVV10", "relaxed_by": "our DFT code", "cell": {"a": 6.158}, "sites": [["Al", "4a", 0, 0, 0], ["Sb", "4c", 0.25, 0.25, 0.25]], "starting_structure": "a measured one from the Crystallography Open Database"}, "defect_in_r²SCAN+rVV10": {"supercell_vectors_Å": [[9.237, 0.0, -9.237], [0.0, 9.237, -9.237], [9.237, 9.237, 0.0]], "the_16_nearest_atoms_from_the_guest_by_charge_Å": {"0, not settled": [["Sb", -0.48, -0.43, 2.86], ["Sb", 2.86, -0.43, -0.48], ["Sb", -0.43, 2.88, -0.43], ["Al", -2.06, -2.0, 1.32], ["Al", 1.32, -1.99, -2.06], ["Al", -2.03, 1.4, -2.04], ["Sb", -0.36, -3.36, -0.37], ["Sb", -3.41, -0.31, -0.37], ["Sb", -0.36, -0.31, -3.42], ["Sb", 2.34, 2.42, 2.33], ["Al", 1.15, -1.94, 4.28], ["Al", 4.29, -1.94, 1.14], ["Al", -1.98, 1.2, 4.28], ["Al", 4.29, 1.2, -1.98], ["Al", 1.16, 4.32, -1.97], ["Al", -1.96, 4.32, 1.16]], "-1, not settled": [["Al", -1.76, 1.51, -1.76], ["Sb", -0.24, -0.24, 2.93], ["Sb", 2.93, -0.24, -0.24], ["Sb", -0.12, 2.96, -0.12], ["Al", -1.9, -1.84, 1.52], ["Al", 1.54, -1.85, -1.9], ["Sb", -0.19, -3.24, -0.2], ["Sb", -0.15, -0.19, -3.28], ["Sb", -3.29, -0.19, -0.16], ["Sb", 2.54, 2.54, 2.54], ["Al", -1.76, 4.41, 1.31], ["Al", 1.32, 4.41, -1.75], ["Al", -1.79, 1.28, 4.42], ["Al", 4.42, 1.28, -1.79], ["Al", 1.3, -1.77, 4.42], ["Al", 4.43, -1.78, 1.3]]}}}, "notes": {"on all the methods": ["Charges from +2 to −4 were calculated, in a supercell of 54 atoms whose images lie 13.1 Å apart. There, at one mean-value k-point, away from Γ, VASP relaxed 34 defect structures with PBEsol, and then, with r²SCAN+rVV10, the best at each charge that the defect held. A relaxation stops, often at its first step in the second functional, once it is predicted to gain under 4 meV more in the first or 8 meV in the second (16 after its first step), and that gain is counted. One that runs out of steps may have up to 50 meV left. The size correction (after Kumagai and Oba) uses a static permittivity of 11.5.", "An electron that might trap itself beside it wasn't sought.", "Only the nearest neighbours are listed, so longer bonds may be left out.", "Every value leaves out spin–orbit coupling, which in r²SCAN+rVV10 narrows the host's gap by 0.21 eV (14%).", "The host was relaxed with its symmetry kept. On a coarser k-mesh that both codes took, VASP's gap with the supercell's PAW files differs from our DFT code's in HSE06 by +0.052 eV (+3.0%), and in DD-RSH-CAM by +0.204 eV (+11.4%). The conduction-band bottom is set by our DFT code's gap, so depths below it from VASP's cells would change by as much against VASP's own.", "DD-RSH-CAM's share of exact exchange comes from the electronic permittivity in r²SCAN, and wasn't made self-consistent. Fitted to the screening in the random-phase approximation on r²SCAN's bands, its inverse range is 1.14 Å⁻¹.", "The search can miss a lower structure. In the quickest 59 settled defects of a random sample, twelve further random starting structures at each charge that they held lowered the least energy at some Fermi level by over 0.1 eV in 8, in r²SCAN's first supercell, and by up to 1.3 eV (26% of that gap). This record's search had no such random structures.", "These energies are the first supercell's alone, at one k-point. ", "To scale any error here, 0.1 eV is 5.7% of this crystal's gap in HSE06. The tests and other runs of ours that the methods' notes cite mostly used earlier builds of the programs."], "on r²SCAN+rVV10": ["The band edges are HSE06's, by our DFT code, 1.8 eV apart, with the top placed by VASP. Aligned by the mean electrostatic potential, HSE06's valence-band top lies 0.26 eV below r²SCAN+rVV10's, and its conduction-band bottom 0.07 eV above r²SCAN+rVV10's, whose gap is 1.42 eV with the supercell's settings. Unless it is said below, a deep level stays put while those edges move, so its depth changes by that edge's shift.", "The defect's levels aren't settled, since the search for a trapped hole found, as its lowest, one that has at most a quarter of its orbital on any one atom, and whose depth this method can't give.", "What follows is what came out all the same, and none of it is settled.", "At a charge of 0, it has 6 Sb at 2.93 to 3.45 Å and 3 Al at 3.15 to 3.20 Å, where Al had 4 Sb at 2.67 Å (of which 1 Sb is now 4.09 Å away), and lies 2.0 Å off the site. At a charge of −1, with one unpaired electron and 65% of the atoms' spin on one Y, it has 3 Al at 2.91 to 3.07 Å and 6 Sb at 2.95 to 3.30 Å, where Al had 4 Sb at 2.67 Å (of which 1 Sb is now 4.40 Å away), and lies 2.3 Å off the site.", "At a charge of +2 it can rearrange, but the best such structure that was found misses being stable by 0.13 eV where it comes nearest: it has 4 Sb at 2.99 to 3.11 Å, where Al had 4 Sb at 2.67 Å, and lies 1.2 Å off the site, and 2 Sb atoms have moved 0.8 Å away from the defect's site.", "Formation energy, not settled: 2.30 eV with the Fermi level in mid-gap (2.30 eV at the valence-band top and 2.25 eV at the conduction-band bottom), under the conditions of growth that favour the defect most, with chemical potentials, counted from the elements at 0 K, of −2.82 eV for Y and −0.48 eV for Al, in equilibrium with solid YSb from the Materials Project.", "These further numbers aren't settled. A state at a charge of +1 isn't counted, since a carrier might trap itself more deeply. If it is counted, then by r²SCAN+rVV10's own states, at +2, +1, 0, −1, −2, −3 and −4, (+1/0) lies 0.01 eV above the valence-band top. A carrier in a wide orbital is counted from its band edge there, and moves with it from r²SCAN to HSE06. The energy of a hole in a wide orbital depends on the cell. At its one k-point, the perfect crystal's highest filled level lies 0.09 eV below the valence-band top. At a charge of +1 the search for a trapped hole found one that is bound by 0.18 eV, but only 24% of it lies on its leading atom. The distortion that traps the hole costs 0.15 eV, so that its light would peak at 1.42 eV.", "The chemical potentials rest on energies at 0 K in r²SCAN+rVV10, by our DFT code, of the elements, the host and any competing phases, each relaxed within its symmetry and searched for lower magnetic states in small cells. Those phases were picked from lists of known and predicted crystals by earlier calculations and learned potentials' estimates, so one may have been missed. Unmeasured cells that seem to be only the host with a little of the guest weren't counted.", "The formation energy depends only on the difference between the two chemical potentials, and other pairs may give the same.", "At a charge of 0 and −1 it has moved so far that it is really an interstitial beside a vacancy."], "on HSE06": ["The defect's levels aren't settled, since the search for a trapped hole found, as its lowest, one that has at most a quarter of its orbital on any one atom, and whose depth this method can't give. What follows is what came out all the same, and none of it is settled.", "Our DFT code then relaxed the perfect cell and eight of the defect's structures in HSE06, on the same lattice but without dispersion forces. The perfect cell's atoms hardly moved. The valence-band top is the perfect cell's highest level, moved by HSE06's step from its k-point to the true top, and the gap of 1.8 eV is HSE06's by our DFT code.", "At each structure's end our DFT code searched for a lower electronic state, with the net spin free. The atoms were held in that search, so it can miss a state that is lower only once they have moved. For the states that count it found none more than 0.03 eV lower.", "At a charge of 0, it has 6 Sb at 2.90 to 3.48 Å and 3 Al at 3.17 to 3.21 Å, where Al had 4 Sb at 2.67 Å (of which 1 Sb is now 4.02 Å away), and lies 1.9 Å off the site. At a charge of +1, with one unpaired electron and 63% of the atoms' spin on three Sb and one Y, it has 4 Sb at 2.93 to 3.02 Å, where Al had 4 Sb at 2.67 Å, and lies 0.8 Å off the site. At a charge of −1, with one unpaired electron and 33% of the atoms' spin on one Y, it has 3 Al at 2.91 to 3.07 Å and 6 Sb at 2.95 to 3.30 Å, where Al had 4 Sb at 2.67 Å (of which 1 Sb is now 4.40 Å away), and lies 2.3 Å off the site.", "The defect's own relaxation in HSE06 gained 0.01 eV at +2, 0.01 eV at +1, 0.02 eV at 0, 0.00 eV at −1, 0.00 eV at −2, 0.02 eV at −3 and 0.01 eV at −4. At a charge of +1 a carrier has a wide orbital, which in so small a cell gains up to 0.08 eV too much by exchange with itself, so it may be bound that much less.", "At a charge of −1 it has moved so far that it is really an interstitial beside a vacancy."], "on DD-RSH-CAM": ["The defect's levels aren't settled, since the search for a trapped hole found, as its lowest, one that has at most a quarter of its orbital on any one atom, and whose depth this method can't give. What follows is what came out all the same, and none of it is settled.", "Our DFT code then relaxed the perfect cell and eight of the defect's structures in DD-RSH-CAM, on the same lattice but without dispersion forces. The perfect cell's atoms hardly moved. The valence-band top is the perfect cell's highest level, moved by DD-RSH-CAM's step from its k-point to the true top, and the gap of 1.8 eV is DD-RSH-CAM's by our DFT code. DD-RSH-CAM's share of exact exchange falls from 100% at short range to 10% at long range, which is the inverse of the crystal's electronic permittivity, and is half way between at 0.4 Å.", "At each structure's end our DFT code searched for a lower electronic state, with the net spin free. The atoms were held in that search, so it can miss a state that is lower only once they have moved. For the states that count it found none more than 0.03 eV lower.", "As the Fermi level rises through the gap, the defect's charge goes from +2 to +1, then 0, then −1. (+2/+1) lies 0.07 eV above the valence-band top and 1.73 eV below the conduction-band bottom. (+1/0) lies 0.13 eV above the valence-band top and 1.66 eV below the conduction-band bottom. (0/−1) lies 1.70 eV above the valence-band top and 0.09 eV below the conduction-band bottom.", "That puts (0/−1) 0.05 eV below HSE06's conduction-band bottom.", "At a charge of 0, it has 6 Sb at 2.91 to 3.47 Å and 3 Al at 3.17 to 3.21 Å, where Al had 4 Sb at 2.67 Å (of which 1 Sb is now 4.01 Å away), and lies 2.0 Å off the site. At a charge of +1, with one unpaired electron and 61% of the atoms' spin on three Sb and one Y, it has 4 Sb at 2.93 to 3.02 Å, where Al had 4 Sb at 2.67 Å, and lies 0.8 Å off the site. At a charge of −1, with one unpaired electron and 31% of the atoms' spin on one Y, it has 3 Al at 2.91 to 3.07 Å and 6 Sb at 2.95 to 3.30 Å, where Al had 4 Sb at 2.67 Å (of which 1 Sb is now 4.40 Å away), and lies 2.3 Å off the site. At a charge of +2, it has 4 Sb at 3.00 to 3.10 Å, where Al had 4 Sb at 2.67 Å, and lies 1.2 Å off the site, and 2 Sb atoms have moved 0.8 Å away from the defect's site.", "The defect's own relaxation in DD-RSH-CAM gained 0.01 eV at +2, 0.01 eV at +1, 0.02 eV at 0, 0.00 eV at −1, 0.00 eV at −2, 0.02 eV at −3 and 0.01 eV at −4. At a charge of +1 a carrier has a wide orbital, which in so small a cell gains up to 0.16 eV too much by exchange with itself, so it may be bound that much less.", "That near the valence-band top, and at so high a charge, (+2/+1) may not lie in the gap at all, given the error of the correction for the cell's size.", "At a charge of 0 and −1 it has moved so far that it is really an interstitial beside a vacancy.", "This Y has no valence electron left to give once the defect's charge is 0, so at +2 the further holes are on the host's atoms."]}, "run_times": ["HSE06 single point, with a search for lower states, in our DFT code (54 atoms): 125 s on 8 vCPUs (AMD EPYC).", "HSE06 relaxation, with a search for lower states, in our DFT code (54 atoms): 87 s on 8 vCPUs (AMD EPYC).", "HSE06 band edges of the host in our DFT code (2 atoms): 5 s on 16 vCPUs (AMD EPYC).", "HSE06 relaxation, with a search for lower states, in our DFT code, 8 runs (54 atoms): 11 to 23 s each on one H200.", "DD-RSH-CAM single point, with a search for lower states, in our DFT code (54 atoms): 146 s on 8 vCPUs (AMD EPYC).", "DD-RSH-CAM relaxation, with a search for lower states, in our DFT code (54 atoms): 109 s on 8 vCPUs (AMD EPYC).", "DD-RSH-CAM band edges of the host in our DFT code (2 atoms): 6 s on 16 vCPUs (AMD EPYC).", "DD-RSH-CAM relaxation, with a search for lower states, in our DFT code, 8 runs (54 atoms): 21 to 33 s each on one H200."]}